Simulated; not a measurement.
{"formula": "Li2ZnSnS4", "space_group": "Pc", "property": "elastic stiffness", "method": {"name": "r²SCAN, from the stresses under strains of about 1% with the atoms relaxed, at 0 K", "program": "dft", "known_error": "In our tests of r²SCAN on semiconductors and insulators without moments, the bulk modulus was typically 6% from the measured one (167 crystals), and the shear modulus 4%, mostly too high (57)."}, "notes": ["The constants are the independent ones, in Voigt's notation, with x along a and y in the plane of a and b.", "The first three moduli are a polycrystal's, as Hill's means of Reuss's and Voigt's bounds, and they give the sound speeds and the Debye temperature. The hydrostatic bulk modulus is a single crystal's, in the limit of zero pressure. The minimum conductivity is Cahill's estimate of what vibrations alone would carry in the same solid fully disordered, at high temperature, and isn't the crystal's.", "An elastically stable crystal can still have unstable vibrations.", "The values leave out spin–orbit coupling.", "The remaining notes are on the crystal's structure and ground state.", "The gap in r²SCAN is typically 20 to 30% too narrow, by our tests."], "structure": {"cell": {"a": 6.393, "b": 6.734, "c": 10.211, "beta": 128.72}, "sites": [["Li", "2a", 0, 0.1633, 0], ["Li", "2a", 0.253, 0.3346, 0.7535], ["Zn", "2a", 0.7475, 0.3263, 0.2506], ["Sn", "2a", 0.4989, 0.1724, 0.5024], ["S", "2a", 0.116, 0.1799, 0.4964], ["S", "2a", 0.3832, 0.3271, 0.2529], ["S", "2a", 0.6262, 0.1657, 0.0087], ["S", "2a", 0.866, 0.3446, 0.7487]], "relaxed_in": "r²SCAN", "starting_structure": "a calculated one from the Materials Project"}, "values": {"bulk_modulus_GPa": 41.9, "shear_modulus_GPa": 20.0, "young_modulus_GPa": 51.8, "poisson_ratio": 0.29, "elastically_stable": true, "elastic_constants_GPa": {"C11": 81.1, "C12": 24.1, "C13": 24.2, "C22": 72.7, "C23": 32.6, "C33": 62.3, "C44": 21.2, "C55": 19.4, "C66": 16.3, "C15": -0.3, "C25": -0.1, "C35": 0.4, "C46": -0.5}, "density_g_per_cm3": 3.16, "hydrostatic_bulk_modulus_GPa": 41.8, "bulk_modulus_bounds_GPa": [41.8, 42.0], "shear_modulus_bounds_GPa": [19.7, 20.4], "universal_anisotropy_index": 0.19, "bulk_over_shear_modulus": 2.09, "young_moduli_along_x_y_z_GPa": [69.3, 53.8, 45.2], "linear_compressibilities_along_x_y_z_per_TPa": [7.41, 7.05, 9.49], "longitudinal_sound_speed_km_per_s": 4.66, "transverse_sound_speed_km_per_s": 2.52, "mean_sound_speed_km_per_s": 2.81, "debye_temperature_K": 301, "minimum_lattice_thermal_conductivity_W_per_m_K": 0.7}, "measured": ["Measured on Li2ZnSnS4 (phase not stated): density 3.173 g/cm³ (calculated from X-ray cell)."], "ground_state": {"method": "r²SCAN", "program": "dft", "energy_above_hull_meV_per_atom": 0, "magnetic_order": "none"}, "run_times": {"this_property": ["r²SCAN relaxation in a fixed cell for the elastic constants, 5 runs (16 atoms, 60 k-points): from 12 s to 30 s (both of those: 5 steps) on 16 vCPUs, summing to 93 s.", "r²SCAN relaxation in a fixed cell for the elastic constants, 4 runs (16 atoms, 60 k-points): from 30 s (3 steps) to 2.1 min (5 steps) on 4 vCPUs (Intel Xeon), summing to 4.5 min.", "Together these used 43 vCPU-minutes."]}}